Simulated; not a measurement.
{"series": "MoOI3*, on the clean faces of conductors", "what_changes": "the face", "about": "These values are gathered from the members' own records, and the series may have further members that aren't given here. A pair of members is compared in the methods that have both. The methods disagree on it if two put it in opposite orders, each by more than any stated margin, and it's otherwise too close to tell if one is within that margin. Signs are counted likewise. A percentage is null where the mean size is within the margin. Agreement between methods doesn't show that they're right.", "quantities": [{"quantity": "the energy of MoOI3(g) → MoOI3*, in eV", "methods_and_checks": ["Plane-wave PAW DFT. rev-vdW-DF2 made the structures and vibrations, from starts that learned potentials proposed, and r²SCAN+rVV10, optB88-vdW and RPBE are single points on those structures. optB88-vdW is close kin to rev-vdW-DF2, so their agreement shows little, and RPBE has no dispersion, so it binds large fragments too weakly. A star marks what is adsorbed. Each fragment is alone in its cell on a clean face, where a film that grows is crowded and rough. Energies are electronic, with no zero-point energy unless they say so. Against 9 binding energies of H, O and small molecules on Ru, Rh and Ir, derived from measurements, the mean absolute error was 0.33 eV (29% of the mean size) in rev-vdW-DF2, 0.49 (43%) in r²SCAN+rVV10, 0.33 (29%) in optB88-vdW and 0.29 (25%) in RPBE. In rev-vdW-DF2, all of them were too strong. RPBE's error is mostly that of NH₃ and two alkanes, which it binds too weakly or not at all. In rev-vdW-DF2, 7 differences between them of over 0.2 eV (0.61 on average) were 25% off, and 100% had the right sign. So rev-vdW-DF2 missed our pass mark (0.2 eV and 25%, with differences under 50% off and 85% right in sign). Trends between faces are barely tested. No measured case had a halogen, a precursor or a large ligand, or was on Mo or a compound. In all 26 whole reactions that were checked against tabulated enthalpies (of metal halides, carbonyls and RuO₄), all four methods put the way from the gaseous precursor to the film too far uphill, by a mean 1.6 to 1.9 eV a molecule (47% to 57% of the mean size). Their spread doesn't show this error, and how it's shared among the steps is unknown."], "members": [{"member": "Mo(110)", "note": "In DFT 2 of its 5 starts didn't stay whole, and the lowest of those became MoOI2* + I*, so this minimum may be a high and short-lived one, whose energy is no guide to how strongly the face binds it.", "rev-vdW-DF2": -6.97, "r²SCAN+rVV10": -7.53, "optB88-vdW": -6.79, "RPBE": -4.58}, {"member": "Mo(321)", "note": "It has a pose 0.42 eV lower in rev-vdW-DF2 that counts as broken, though its Mo–I distance is only 3.63 Å, so its energy depends on where a bond is taken to end. In DFT 5 of its 7 starts didn't stay whole, and the lowest of those became MoOI2* + I*, so this minimum may be a high and short-lived one, whose energy is no guide to how strongly the face binds it.", "rev-vdW-DF2": -7.51, "r²SCAN+rVV10": -8.11, "optB88-vdW": -7.34, "RPBE": -5.24}, {"member": "Mo₃Si(110)", "rev-vdW-DF2": -4.22, "r²SCAN+rVV10": -4.29, "optB88-vdW": -4.12, "RPBE": -1.94}, {"member": "Mo₅Si₃(110)", "rev-vdW-DF2": -4.13, "r²SCAN+rVV10": -4.28, "optB88-vdW": -3.96, "RPBE": -2.1}, {"member": "hexagonal MoSi₂(10-11)", "note": "It moves an atom of the slab by 0.77 Å, so it doesn't simply lie on the face as that was cut.", "rev-vdW-DF2": -3.72, "r²SCAN+rVV10": -3.88, "optB88-vdW": -3.68, "RPBE": -1.63}, {"member": "tetragonal MoSi₂(110)", "rev-vdW-DF2": -5.51, "r²SCAN+rVV10": -5.56, "optB88-vdW": -5.37, "RPBE": -3.36}, {"member": "tetragonal MoSi₂(112)", "note": "In DFT 1 of its 4 starts didn't stay whole, and the lowest of those became MoOI2* + I*, so this minimum may be a high and short-lived one, whose energy is no guide to how strongly the face binds it.", "rev-vdW-DF2": -4.04, "r²SCAN+rVV10": -4.38, "optB88-vdW": -3.95, "RPBE": -2.19}], "agreement": {"margin": 0.05, "all methods but RPBE": {"on_each_member's_sign": {"agree": 7, "disagree": 0}, "on_each_pair's_order": {"agree": 18, "disagree": 2, "too_close_to_tell": 1}}, "all methods": {"on_each_member's_sign": {"agree": 7, "disagree": 0}, "on_each_pair's_order": {"agree": 18, "disagree": 3}}, "r²SCAN+rVV10 against rev-vdW-DF2": {"on_each_member's_sign": {"agree": 7, "disagree": 0}, "on_each_pair's_order": {"agree": 18, "disagree": 2, "too_close_to_tell": 1}, "mean_difference": -0.276, "mean_absolute_difference_as_percent_of_the_mean_size": 5.3, "mean_absolute_difference_in_changes_between_members_as_percent_of_their_mean_size": 15.2}, "optB88-vdW against rev-vdW-DF2": {"on_each_member's_sign": {"agree": 7, "disagree": 0}, "on_each_pair's_order": {"agree": 20, "disagree": 0, "too_close_to_tell": 1}, "mean_difference": 0.127, "mean_absolute_difference_as_percent_of_the_mean_size": 2.5, "mean_absolute_difference_in_changes_between_members_as_percent_of_their_mean_size": 3.5}, "RPBE against rev-vdW-DF2": {"on_each_member's_sign": {"agree": 7, "disagree": 0}, "on_each_pair's_order": {"agree": 18, "disagree": 3}, "mean_difference": 2.15, "mean_absolute_difference_as_percent_of_the_mean_size": 41.7, "mean_absolute_difference_in_changes_between_members_as_percent_of_their_mean_size": 12.4}}}]}